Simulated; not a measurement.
{"formula": "Sc6Ge2Se3S", "space_group": "C2/m", "property": "electric field gradients and quadrupole couplings", "method": {"name": "r²SCAN", "program": "dft", "known_error": "In our tests on 74 crystals, 83 quadrupole couplings of various elements lay typically 10% from the measured ones, and within 25% four times in five, though small ones can be far off."}, "notes": ["The gradients are for atoms at rest. Vzz is the tensor's principal value of largest size. A coupling is the size of eQVzz/h, for the isotope's tabulated quadrupole moment Q (Stone, IAEA, INDC(NDS)-0833, 2021). A site's number counts its element's sites in the structure's order."], "caution": "Some of these results are doubtful; see the notes after them.", "structure": {"cell": {"a": 16.846, "b": 3.836, "c": 7.746, "beta": 103.88}, "sites": [["Sc", "4i", 0.1633, 0, 0.5926], ["Sc", "4i", 0.1686, 0, 0.0753], ["Sc", "4i", 0.4947, 0, 0.26], ["Ge", "4i", 0.3335, 0, 0.1681], ["Se", "2a", 0, 0, 0], ["Se", "4i", 0.3351, 0, 0.665], ["S", "2c", 0, 0, 0.5]], "relaxed_in": "r²SCAN", "starting_structure": "a calculated one from the Alexandria database"}, "values": {"sites": {"Sc1": {"Vzz_1e21_V_per_m2": 2.66, "asymmetry": 0.09, "Vzz_axis": "along its bonds to S and Se", "isotope": "45Sc", "quadrupole_coupling_size_MHz": 14.1, "highest_NQR_line_MHz": 3.03}, "Sc2": {"Vzz_1e21_V_per_m2": 0.31, "asymmetry": 0.35, "Vzz_axis": "at 51° to its shortest bond (to Ge)", "isotope": "45Sc", "quadrupole_coupling_size_MHz": 1.63, "highest_NQR_line_MHz": 0.346}, "Sc3": {"Vzz_1e21_V_per_m2": -2.28, "asymmetry": 0.04, "Vzz_axis": "along its bonds to Ge and Se", "isotope": "45Sc", "quadrupole_coupling_size_MHz": 12.1, "highest_NQR_line_MHz": 2.6}, "Ge": {"Vzz_1e21_V_per_m2": -0.43, "asymmetry": 0.12, "isotope": "73Ge", "quadrupole_coupling_size_MHz": 2.04, "highest_NQR_line_MHz": 0.34}, "Se1": {"Vzz_1e21_V_per_m2": 2.04, "asymmetry": 0.84}, "Se2": {"Vzz_1e21_V_per_m2": 1.2, "asymmetry": 0.7}, "S": {"Vzz_1e21_V_per_m2": -0.72, "asymmetry": 0.52, "isotope": "33S", "quadrupole_coupling_size_MHz": 1.21, "highest_NQR_line_MHz": 0.63}}}, "ground_state": {"method": "r²SCAN", "program": "dft", "energy_above_hull_meV_per_atom": 12, "magnetic_order": "none"}, "notes_on_the_results": {"notes": ["At Ge, Se1, Se2 and S, a coarser mesh of k-points may change the gradient by up to a quarter, or by 0.04 × 10²¹ V/m² where it is small.", "Where the asymmetry is near 1, Vzz's sign and axis say little."]}, "run_times": {"this_property": ["r²SCAN single point with electric field gradients, 2 runs (12 atoms): 13 s (392 k-points) and 31 s (972 k-points) on 16 vCPUs (AMD EPYC)."]}}